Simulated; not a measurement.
{"formula": "Na2NiRh2Se6", "space_group": "C2/m", "property": "band gap", "method": {"name": "HSE06, without phonons or spin–orbit coupling, but for the values that name the coupling", "program": "dft", "known_error": "In our tests on eight compounds of Cr, Fe, Co or Ni without moments, HSE06's gap was always wider than the measured one, by 0.5 to 2.3 eV, about as much as it lay above plain r²SCAN's."}, "notes": ["In our tests on eight semiconductors of Ru or Ir, HSE06's gaps were 0.3 eV wider than measured on average, and r²SCAN's were the nearer in six.", "HSE06's band edges were sought on its k-mesh, at points where the ground state's bands lie at or near their edges, and where its own levels pointed to a narrower gap. So a place that symmetry doesn't fix is usually taken from those bands, and is only rough.", "The change that spin–orbit coupling makes to the gap is from HSE06 made self-consistent with it.", "Coordinates of k are in the reciprocal axes of the conventional cell."], "values": {"band_gap_eV": 0.82, "gap_type": "indirect", "valence_top_at": "Γ", "conduction_bottom_at": "near k = (0.27, 0.77, 0.25)", "least_direct_gap_eV": 1.09, "least_direct_gap_at": "near k = (0.12, 0, 0.28)", "band_gap_with_spin_orbit_eV": 0.65, "least_direct_gap_with_spin_orbit_eV": 0.95}, "structure": {"cell": {"a": 6.38, "b": 11.047, "c": 7.084, "beta": 107.7}, "sites": [["Na", "4g", 0, 0.167, 0], ["Ni", "2c", 0, 0, 0.5], ["Rh", "4h", 0, 0.3322, 0.5], ["Se", "4i", 0.2599, 0, 0.3125], ["Se", "8j", 0.225, 0.1619, 0.6859]], "relaxed_in": "r²SCAN", "starting_structure": "a calculated one from the Alexandria database"}, "ground_state": {"method": "r²SCAN", "program": "dft", "energy_above_hull_meV_per_atom": 20, "band_gap_eV": 0.49, "magnetic_order": "none"}, "run_times": {"this_property": ["HSE06 single point with band energies, 2 runs (11 atoms): 28 s (30 k-points, bands at 10 k-points) and 1.8 min (63 k-points, bands at 11 k-points) on 16 vCPUs (Intel Xeon).", "HSE06 single point, 2 runs (11 atoms): 27 s (30 k-points) and 40 s (63 k-points) on 16 vCPUs (Intel Xeon).", "r²SCAN+SOC single point with band energies (11 atoms, 60 k-points, with a search for the band edges over many further k-points): 46 s on 16 vCPUs (Intel Xeon).", "HSE06+SOC single point with band energies (11 atoms, 30 k-points, bands at 3 k-points): 2.2 min on 32 vCPUs (Intel Xeon).", "Together these used 2.3 vCPU-hours."]}}